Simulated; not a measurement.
{"formula": "La2Zr2O7", "space_group": "C2/m", "property": "point defect", "of": {"defect": "Hf on La's site"}, "method": {"name": "r²SCAN supercell at one k-point, searched from several starting structures in PBEsol, relaxed in VASP, given its energies by single points in our DFT code, corrected for its size, and set against HSE06's band edges", "program": "VASP 6.6.1 for the supercells' structures, with our DFT code for their energies, our DFT code for the band edges and the permittivity, and pydefect 0.10.1 for the correction", "known_error": "Twenty donors' levels were 0.15 eV from measured ones on average, but the seven deeper than 0.1 eV were 0.4 off and the worst 1.4; formation energies were 0.5 eV off for Schottky and Frenkel pairs, nearly all in halides, and a like calculation of neutral oxygen vacancies was 0.8 eV off. All those tests but the oxygen vacancies' had VASP's energies for the supercells, and not our DFT code's. The cells weren't relaxed again in our DFT code, which would usually change the energies only slightly. A capture's relaxation and emission peak are more sensitive to that."}, "notes": ["Charges from +1 to −3 were calculated, in a supercell of 55 atoms whose images lie 9.9 Å apart. There, at one mean-value k-point, away from Γ, VASP relaxed 20 defect structures with PBEsol, and then, with r²SCAN, the best at each charge that the defect held. A relaxation stops, often at its first step in the second functional, once it is predicted to gain under 4 meV more in the first or 8 meV in the second, and that gain is counted. One that runs out of steps may have up to 50 meV left. The size correction (after Kumagai and Oba) uses a static permittivity of 10.1 to 15.3 by axis.", "Spin–orbit coupling is left out, though it is strong in the 5d shell of Hf, so any level or spin that involves that shell is less sure.", "The remaining notes are on the crystal's structure and ground state.", "The gap in r²SCAN is typically 20 to 30% too narrow, by our tests."], "caution": "Some of these results are doubtful; see the notes after them.", "structure": {"cell": {"a": 7.189, "b": 10.04, "c": 5.651, "beta": 100.51}, "sites": [["La", "4g", 0, 0.3072, 0], ["Zr", "4i", 0.2531, 0, 0.4023], ["O", "2c", 0, 0, 0.5], ["O", "4i", 0.4412, 0, 0.7195], ["O", "8j", 0.2327, 0.1642, 0.2057]], "relaxed_in": "r²SCAN", "starting_structure": "a calculated one from the Alexandria database"}, "values": {"host_band_gap_eV": 5.64, "stable_charges": [1, 0, -1], "transition_levels": [{"charges": "+1/0", "above_valence_band_eV": 5.12, "below_conduction_band_eV": 0.51, "kind": "electron localised at the defect"}, {"charges": "0/-1", "above_valence_band_eV": null, "below_conduction_band_eV": null}], "formation_energy_with_fermi_level_at_valence_band_top_eV": {"+1": -3.44, "0": 1.69, "-1": 7.27, "-2": 13.02, "-3": 19.3}, "formation_energy_with_fermi_level_in_mid_gap_eV": -0.62, "growth_for_these_energies": {"favours_the_defect": "most", "chemical_potentials_from_elements_at_0_K_eV": {"Hf": -0.96, "La": -1.24}, "in_equilibrium_with": ["the phases into which the crystal would decompose, in its place", "solid ZrO₂ from the Materials Project", "solid La₄Zr₃O₁₂ (structure by analogy)", "solid ZrO (structure by analogy)", "solid La₂Hf₂O₇ from the Materials Project"]}, "unpaired_electrons": {"+1": 0, "0": 1, "-1": 0}, "capture_of_a_carrier": {"charge_before": 0, "captures": "hole", "zero_phonon_line_eV": 5.12, "relaxation_energy_eV": 1.13, "mean_phonon_energy_meV": 60, "huang_rhys_factor": 19.0, "classical_barrier_to_nonradiative_capture_eV": 3.53, "emission_peak_if_radiative_eV": 3.99, "emission_width_at_300_K_eV": 0.68}}, "ground_state": {"method": "r²SCAN", "program": "our DFT code", "energy_above_hull_meV_per_atom": 156, "magnetic_order": "none"}, "notes_on_the_results": {"notes": ["Aligned by the mean electrostatic potential, HSE06's valence-band top lies 0.69 eV below r²SCAN's, and its conduction-band bottom 0.34 eV above r²SCAN's, whose gap is 4.61 eV with the supercell's settings. Unless it is said below, a deep level stays put while those edges move, so its depth changes by that edge's shift.", "The formation energies and levels are from single points in our DFT code with r²SCAN, at the same k-point, on the structures that VASP relaxed: the perfect cell's and the defect's at charges of +1, 0, −1, −2 and −3, and also as the trapped electron distorts it. The elements' energies are our DFT code's too, as the chemical potentials are. The structures, the spins, the orbitals that decide which states count and the relaxation that follows a capture are VASP's. So are r²SCAN's own gap and band edges above, and the energy by which the perfect crystal traps a carrier, which therefore compares only roughly with the energies here.", "At the level (+1/0) the electron is localised on a single Zr (one with 5 O neighbours). Its energy is taken from the orbital that it fills, in the distorted cell with that orbital empty, since r²SCAN would spread it out, and moves with the conduction-band bottom from r²SCAN to HSE06. The level (0/−1) isn't settled, since if the localised electron comes out too deep, it comes out too near the conduction band. The crossing (+1/−1) doesn't depend on that, and lies 5.35 eV above the valence-band top.", "At a charge of +1, it has 6 O at 2.07 to 2.19 Å, where La had 6 O at 2.35 to 2.49 Å. At a charge of −1, it has 6 O at 2.07 to 2.20 Å, where La had 6 O at 2.35 to 2.49 Å, and one O atom has moved 0.9 Å away from the defect's site. At a charge of 0 the defect has the localised electron. 58% of its orbital is on one Zr, with 7% on one La nearby. The Zr's 5 bonds to O, of 1.98 to 2.57 Å, lengthen by between 0.01 and 0.07 Å.", "At a charge of −3 it or the atoms near it can rearrange, but the best such structure that was found misses being stable by 0.76 eV where it comes nearest: it has 6 O at 2.09 to 2.28 Å, where La had 6 O at 2.35 to 2.49 Å, and one O atom has moved 1.0 Å away from the defect's site.", "These energies put the crystal 99 meV per atom above its competing phases of other formulas, so it is taken as level with them, which narrows the chemical potentials' range or fixes them.", "At a charge of 0 the defect can capture a hole from the valence-band top, which frees 5.12 eV. The atoms then move, by 3.0 amu^½ Å in mass-weighted distance, and give 1.13 eV to phonons, so the emission peaks at 3.99 eV. Of that relaxation, 0.34 eV is the correction for the cell's size, mostly for the ions' polarisation beyond it. The motion and its forces are only those within the cell. By the forces that set off that motion, the phonons' mean energy is 60 meV, and so the Huang–Rhys factor is 19. That makes the band 0.61 eV wide at half its height in the cold, and 0.68 eV at 300 K. The two states' parabolas cross 3.5 eV up, which is the classical barrier to capture without light. Any error in HSE06's gap passes into these energies. Stiff modes rule the phonons' mean energy, so the Huang–Rhys factor is a lower bound. This isn't the light of a transition within Hf's own d or f shells, which wasn't calculated. The hole is taken from its band's edge, though by this method it first traps itself in this crystal, by 0.74 eV, which would lower the zero-phonon line by as much. In our tests in GaN, this method's emission peaks were 0.15 to 0.9 eV too low.", "Where Hf has a partly filled d or f shell, its levels are less sure, since r²SCAN misplaces such a shell. Much of the conduction-band bottom lies on La, whose 4f levels r²SCAN misplaces, so the defect's levels are less sure than usual.", "These numbers aren't settled, and are only for information. Counted from the valence-band top, the runs put the level (0/−1) at 5.58 eV.", "O₂ is taken as no richer than at 1000 K and 1 bar, and all else is at 0 K. With the Fermi level less than 3.44 eV above the valence-band top its energy is below zero, so it would form until it had pushed the Fermi level back. No growth is in equilibrium with so unstable a crystal. Its own atoms' chemical potentials are on average 0.10 eV higher than those that are used, and one element's may be many times that, which would shift the formation energies, but not the levels.", "The size correction reaches 1.8 eV, so the energy at a charge of −3 is less sure. The charge 0 is stable by only 0.23 eV, which is within this method's error, so it may not be stable at all. Each charge's spin was chosen at a k-point that splits degenerate levels, and in PBEsol unless another came close there, so a higher one may be the true one. Only the nearest neighbours are listed, so longer bonds may be left out. HSE06 often makes so wide a gap too narrow, by a few tenths of an eV or, in the widest, by over 2 eV, so levels may lie further from one edge or both than is given, and one just inside the true gap may be missed. The edges' error also passes into the formation energies of charged states, and of those with a shallow or localised carrier.", "The remaining notes are on the crystal's structure and ground state.", "The crystal lies 156 meV per atom above another structure of this formula, a measured one (COD 2002248) in space group Fd-3m."]}, "run_times": {"this_property": ["Our DFT code, r²SCAN single point (11 atoms, 48 k-points): 8 s on 4 vCPUs (AMD EPYC).", "Our DFT code, HSE06 single point with band energies (11 atoms, 30 k-points, bands at 3 k-points): 62 s on 16 vCPUs (AMD EPYC).", "Our DFT code, r²SCAN single point with band energies (11 atoms, 80 k-points, bands at 4 k-points): 9 s on 4 vCPUs (AMD EPYC).", "Our DFT code, r²SCAN DFPT Γ-point phonons, permittivity and Born charges with their ground state (11 atoms, 48 k-points, further k-points of its own for the field's response): 24 s on 16 vCPUs (AMD EPYC).", "pydefect, finite-size charge corrections, 30 runs: 2 to 3 s each on 4 vCPUs (AMD EPYC), summing to 75 s.", "Our DFT code, r²SCAN single point, 7 runs (55 atoms, 1 k-point): from 17 s (charged cell) to 70 s (spin-polarised, charged cell) on 4 vCPUs (Intel Xeon), summing to 3.6 min.", "Our DFT code, r²SCAN single point with band energies (11 atoms, 80 k-points, bands at 15 k-points): 19 s on 4 vCPUs (Intel Xeon).", "Its runs, timed or not, include those on the perfect crystal, and any on an element, but not those behind its hull of competing phases."]}}